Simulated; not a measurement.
{"formula": "InSbSe", "space_group": "Pm", "property": "Pockels effect", "method": {"name": "r²SCAN perturbation theory for χ⁽²⁾, the Raman tensors and the Born charges, and r²SCAN+rVV10 finite displacements for the vibrations at Γ, in a clamped cell at 0 K and at low optical frequency", "program": "The DFT code, with our own scripts for combining those by Veithen, Gonze and Ghosez's formula", "known_error": "In our tests on three crystals whose gaps in r²SCAN are under 1.5 eV, CdSe's r was 0.9 times the measured one, GaAs's 1.4 times, and CuCl's had the wrong sign."}, "notes": ["r is in Voigt's notation, with x along a, y along b and z normal to both. Symmetry gives the entries that aren't listed, and all change sign in the inverted crystal.", "Each largest value is over all polarisations of the light and directions of the field. The field's sense, which isn't given, is the one that makes r positive, and its parts' signs follow that.", "A field E changes the refractive index n by −n³rE/2.", "The electrons' and the ions' parts are given for the six largest entries only.", "The values leave out spin–orbit coupling.", "The remaining notes are on the crystal's structure and ground state.", "Without spin–orbit coupling, a narrow gap in r²SCAN+rVV10 of a compound of Sb, Te, Hg or Tl can be too wide as well as too narrow."], "caution": "Some of these results are doubtful; see the notes after them.", "values": {"largest_r_pm_per_V": 3.7, "largest_n3r_pm_per_V": 74.2, "largest_n3r_over_the_permittivity_along_the_field_pm_per_V": 8.85, "of_the_largest_r": {"light_polarised": "at θ = 27° from z and φ = 0° from x", "field": "at θ = 13° from z and φ = 180° from x", "electrons_part_pm_per_V": 0.25, "ions_part_pm_per_V": 3.45, "clamped_permittivity_along_the_field": 8.48, "vibrations_that_give_most": [{"frequency_cm-1": 129, "part_pm_per_V": 3.18, "kinetic_energy": "52% on Sb and 42% on Se"}]}, "of_the_largest_n3r": {"light_polarised": "at θ = 17° from z and φ = 0° from x", "field": "at θ = 5° from z and φ = 180° from x", "refractive_index": 2.729, "r_pm_per_V": 3.65, "electrons_part_pm_per_V": 0.01, "ions_part_pm_per_V": 3.64, "vibrations_that_give_most": [{"frequency_cm-1": 129, "part_pm_per_V": 3.49, "kinetic_energy": "52% on Sb and 42% on Se"}]}, "r_pm_per_V": {"r33": -3.28, "r11": 2.5, "r62": -1.42, "r53": -0.99, "r21": -0.97, "r13": -0.96, "r42": 0.78, "r51": 0.7, "r23": -0.37, "r31": -0.32}, "electrons_parts_pm_per_V": {"r33": 0.37, "r11": 2.16, "r62": -1.34, "r53": -0.7, "r21": -1.02, "r13": 0.46}, "ions_parts_pm_per_V": {"r33": -3.65, "r11": 0.34, "r62": -0.08, "r53": -0.29, "r21": 0.04, "r13": -1.42}, "refractive_indices_for_light_polarised": {"at θ = 82° from z and φ = 0° from x": 2.598, "at θ = 8° from z and φ = 180° from x": 2.762, "along b": 3.002}}, "structure": {"cell": {"a": 6.799, "b": 4.073, "c": 7.56, "beta": 106.9}, "sites": [["In", "1a", 0, 0, 0], ["In", "1b", 0.4662, 0.5, 0.0224], ["Sb", "1a", 0.2001, 0, 0.3854], ["Sb", "1b", 0.4986, 0.5, 0.401], ["Se", "1a", 0.5966, 0, 0.8639], ["Se", "1b", 0.0806, 0.5, 0.8069]], "relaxed_in": "r²SCAN+rVV10", "starting_structure": "a calculated one from the Alexandria database"}, "ground_state": {"method": "r²SCAN+rVV10", "program": "dft", "energy_above_hull_meV_per_atom": 28, "magnetic_order": "none"}, "notes_on_the_results": {"notes": ["The electrons' response keeps r²SCAN's own gap, which is about 1.1 eV on its k-mesh, though a mesh can miss the band edges. The cell is clamped, as above its acoustic resonances, so the part that a piezoelectric strain adds is left out.", "The ratio of n³r to the clamped permittivity along the field is largest for about the same light and field as n³r.", "The k-points, the basis and the real-space grids leave an error of up to about 5% of the largest entry of χ⁽²⁾ or of the Raman tensors. That is the program's own bound, whose part from the k-points was 2 to 25 times the true error in our tests."]}, "run_times": {"this_property": ["r²SCAN DFPT Raman tensors and χ⁽²⁾ with their ground state (6 atoms, 72 k-points, 768-point k-mesh for the field's response in a reduced basis): 32 min on 16 vCPUs (Intel Xeon).", "r²SCAN+rVV10 finite-difference Γ-point phonons with their ground state (6 atoms, 120 k-points): 3.1 min on 16 vCPUs (AMD EPYC).", "r²SCAN DFPT permittivity and Born charges with their ground state (6 atoms, 120 k-points, 840-point k-mesh for the field's response in a reduced basis): 4.0 min on 16 vCPUs (AMD EPYC).", "Together these used 10 vCPU-hours."]}}